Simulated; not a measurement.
{"title": "Selective deposition: binding and first reactions of SiMe₃(NMe₂) [(dimethylamino)trimethylsilane] on bare WC(0001), ending in W", "notation": "A star marks what is bound to the surface. Me is methyl and NMe₂ is dimethylamido.", "series": [{"series": "Selective deposition: SiMe₃(NMe₂) [(dimethylamino)trimethylsilane] on each surface", "what_changes": "the surface"}, {"series": "Selective deposition: each inhibitor on bare WC(0001), ending in W", "what_changes": "the inhibitor"}], "method": {"slab": "The slab was cut from the bulk crystal, with 7 atomic layers, and W outermost on both sides. The lowest 3 are held at the bulk's places. For this record DFT relaxed all but the 36 held atoms of the slab's 84 (W₄₈C₃₆), in a periodic cell of 10.07 by 10.07 Å at 120° (0.88 nm²) that is 30 Å high.", "dft": "Plane-wave PAW DFT, with a cutoff of 510 eV (around which the plane waves fade out), a 3×3 mesh of k-points centred on Γ, Gaussian smearing of 0.2 eV and a dipole correction. Each gas is one molecule in a box, at the same cutoff. Structures were converged on r²SCAN+rVV10's own forces, to 0.03 eV/Å unless a doubt says otherwise, by our optimiser, in which a learned potential only chooses the next point. Each energy is then a single point with a search for lower electronic states, magnetic ones included. The values in optB88-vdW, rev-vdW-DF2 and RPBE are such single points on r²SCAN+rVV10's structures, and not those methods' own minima or saddles. RPBE has no dispersion term, so can put a state that dispersion binds, as it does a large adsorbed molecule, far too high.", "search_for_poses": "Poses of the whole molecule were proposed by the learned potential PET-MAD-S 1.6.0 and another learned potential, from 240 starts and by brief heating. DFT relaxed 6 of the lowest. The bound state is the lowest that stayed whole, of those and of the reactions' own starts, and a lower one may exist.", "search_for_reactions": "The sorts of reaction were chosen by rule, from the molecule's groups and the face's sites. Each was searched with the potential PET-MAD (PET-MAD-S 1.6, learned from r²SCAN without spin), with D3(BJ) added, from many docked starts at a few sites of each kind and from the lowest poses, by climbing from half-made bonds and by driving them. DFT followed the likeliest paths of the likeliest sorts, going by their tops and by how firmly their products are held. A product is its own path's, where one was joined, and a lower one may lie at another site. A saddle has a negative curvature in DFT, and was followed down on both sides unless its outcome says otherwise. No barrier was searched for between the gas, the bound state and a path's own start. A lower path, or another reaction altogether, may exist.", "warnings": "The optimiser's points go through the program's interface for dynamics, which can warn of a trajectory's energy whenever the search jumps to an unrelated structure. A real change of electronic state at a given structure shows against its single point, and is then listed as a doubt.", "states": "All of these are r²SCAN+rVV10's, unless a key names another method. An atom's number is its place in the cell, and a bonded neighbour is any atom within about 1.3 times the sum of the covalent radii, which at a saddle can be a mere contact. Energies count from the surface before the step, with any arriving gas far away. An imaginary wavenumber is from DFT's curvature along a direction that the optimiser's model gave, so its size is a lower limit. Where a molecule has no bound empty level, its LUMO is a state of its box. A d band's centre is taken from 10 eV below the Fermi level to 5 eV above. The dipole is the whole cell's, and is positive where its positive end is on top. Lists of vibrations hold the other atoms still, and so can give a smaller imaginary one. Positions are those of the molecule and the atoms that hold it, with the vacuum along +z."}, "known_errors": ["This method's transition states missed our check against measurements: r²SCAN+rVV10 put 18 of 19, mostly of small molecules on silicon and metals, lower against the gas than experiments do, and was off by 0.38 eV on average (76% of their mean size, or 3.7 decades in a rate at 250 °C), and rev-vdW-DF2 by 0.30 eV (59%). A second check judged r²SCAN+rVV10's mean errors by pass marks that we fixed beforehand. Its measurements are mostly of small molecules, and its desorptions mostly of weakly bound ones, near 200 K. The 55 free-energy barriers to desorption from metals were 22% off, mostly too high, which passes, but is no better than guessing one value for all (rev-vdW-DF2 was 30% off, mostly too low, and misses). Without Au and Ag r²SCAN+rVV10's error is 32%, which would miss. The 31 on bare oxides and graphite were 18% off, which passes (rev-vdW-DF2 was 29% off, and misses). The 20 prefactors of desorption were 1.5 decades off, mostly too high, which only just passes, but is no better than guessing one value for all. The 16 free-energy barriers to a first reaction on metals were 26% off, mostly too low, which misses (rev-vdW-DF2 was 26% off, mostly too low, and misses). The 14 free-energy barriers to a layer's decomposition on metals were 51% off, mostly too high, which misses, and is no better than guessing one value for all (rev-vdW-DF2 was 50% off, and misses). The worst was four times too high, in a perfect layer that left its fragments no free site, and 3 more layers gave no value. The 10 chances that a precursor reacts at a collision were 4.2 decades off, too high in 8, which misses, and is no better than guessing one value for all (rev-vdW-DF2 was 4.0 decades off, too high in 8, and misses). About half of those references are our estimates from the dose that saturates a face, whereas the calculation is for its best site. The 12 chances that H₂ or CH₄ reacts at a collision with a metal were 1.6 decades off, too high in 12, which passes (rev-vdW-DF2 was 1.0 decades off, too high in 10, and passes). The 43 full layers' densities were 27% off, which misses. On metals the outcome was right for 42 of 43 molecules that react on heating, and 18 of 27 that leave whole, which misses. Another 5 of its slowest cases hadn't ended. No rate was checked for a precursor of Mo, Ru or Hf, on a native oxide, or for any precursor on a layer.", "In r²SCAN+rVV10, 39 bound states moved by 0.02 eV on average (1% of the binding), and by 0.2 eV at most. The tops of 34 fastest reactions moved by 0.11 eV (11% of the barrier): four were lower by 0.1 to 0.5 eV, and three were higher, the worst by 0.8 and 1.2 eV. Once a slower reaction's top fell by 0.5 eV, which made it the fastest. Both searches share their potentials and their rules for sites, so they can miss the same path.", "Outside the rates, energies are electronic ones, extrapolated to no smearing, with no zero-point, thermal or entropy terms and no spin–orbit coupling. They hold for this slab and coverage, and the slab's size wasn't varied for this case.", "The face is one ideal slab, without steps, defects or impurities other than any that its description names, and it carries one such molecule in each cell.", "These are calculated steps on ideal slabs, and no forecast of whether or where a film grows, even where the methods agree. A rule that we built on such steps called 22 of 50 published cases of selective deposition rightly (44%), where always saying “no selectivity” gets 25."], "doubts": ["Some of these results are doubtful; see the notes after them."], "binding": {"value": {"quantity": "adsorption energy, which is negative where it binds. With its sign turned it's the barrier to desorption, if none lies in the way of adsorption", "eV": {"r²SCAN+rVV10": -1.31, "optB88-vdW": -1.19, "rev-vdW-DF2": -1.14, "RPBE": 0.58}, "agreement": "The slab's 3 methods with dispersion agree on the sign, and span 0.17 eV, or 13% of r²SCAN+rVV10's value. RPBE, without dispersion, has the opposite sign to r²SCAN+rVV10."}, "relaxed_poses_above_the_lowest_in_r²SCAN+rVV10_eV": "0.00 (it reacted), 0.34 (it reacted), 2.45, 2.45, 2.50, 2.87. These are the relaxations' own energies, before any search for a lower magnetic state.", "held_by": "1 bond between its N and the face's W", "shortest_distances_Å": {"its N to the face's W": 2.45}, "its_most_stretched_bond": "Si–N, by 5%", "states": {"the surface alone": {"bonded_neighbours_Å": {"W76": "C72 2.16, C61 2.16, C64 2.16", "W84": "C72 2.16, C69 2.16, C70 2.16"}, "bader_charges_e": {"W76": 0.72, "W84": 0.72}, "work_function_eV": 5.17, "d_band_centres_from_the_fermi_level_eV": {"W76": -0.37, "W84": -0.37}, "dipole_e_Å": -0.01}, "the free molecule": {"bonded_neighbours_Å": {"Si85": "N99 1.73, C86 1.87, C90 1.87, C94 1.88", "H89": "C86 1.09", "N99": "C98 1.45, C100 1.45, Si85 1.73"}, "bader_charges_e": {"Si85": 3.02, "H89": -0.01, "N99": -1.51}, "homo_lumo_gap_eV": {"r²SCAN+rVV10": 4.76}}, "the bound molecule": {"bonded_neighbours_Å": {"W76": "C72 2.19, C61 2.19, C64 2.19, N99 2.45", "W84": "C69 2.16, C72 2.16, C70 2.17", "Si85": "N99 1.82, C86 1.86, C94 1.86, C90 1.88", "H89": "C86 1.11", "N99": "C100 1.48, C98 1.48, Si85 1.82, W76 2.45"}, "bader_charges_e": {"W76": 0.9, "W84": 0.76, "Si85": 2.98, "H89": -0.03, "N99": -1.45, "sum over the atoms from the gas": -0.11}, "work_function_eV": 3.53, "dipole_e_Å": 0.78}}, "vibrations": {"method": "r²SCAN+rVV10, harmonic, with imaginary wavenumbers written as negative", "moving_atoms": "C5H15NSi", "zero_point_energy_less_the_reactants_eV": 0.0, "wavenumbers_per_cm": [3109, 3109, 3106, 3092, 3073, 3069, 3020, 3013, 3012, 2995, 2994, 2918, 2911, 2816, 2802, 1485, 1478, 1470, 1465, 1458, 1449, 1448, 1429, 1413, 1388, 1386, 1377, 1275, 1261, 1255, 1218, 1148, 1107, 1075, 1015, 902, 842, 842, 790, 762, 754, 690, 686, 655, 639, 589, 461, 387, 365, 345, 332, 317, 292, 274, 255, 223, 213, 181, 173, 135, 131, 90, 70, 64, 49, 40]}, "positions_Å": "C61 -0.83 4.35 13.12; C64 1.66 2.91 13.12; C69 -3.35 0.00 13.10; C70 -3.35 2.91 13.11; C72 -0.83 1.47 13.12; W76 0.00 2.91 14.55; W84 -2.52 1.44 14.47; Si85 -1.37 2.91 17.90; C86 -2.38 1.38 17.58; H87 -1.80 0.45 17.52; H88 -3.09 1.27 18.41; H89 -3.05 1.44 16.70; C90 -0.98 2.89 19.74; H91 -1.94 2.90 20.27; H92 -0.42 3.77 20.08; H93 -0.45 2.00 20.06; C94 -2.37 4.45 17.60; H95 -1.80 5.37 17.58; H96 -3.09 4.53 18.43; H97 -3.03 4.42 16.71; C98 0.99 1.73 17.44; N99 0.21 2.91 17.00; C100 0.99 4.09 17.43; H101 0.49 0.80 17.17; H102 1.18 1.76 18.52; H103 1.98 1.74 16.94; H104 0.49 5.02 17.16; H105 1.98 4.08 16.95; H106 1.17 4.07 18.52"}, "reactions": [{"sort": "scission of one of its C–H bonds", "equation": "SiMe₃(NMe₂) → C₅H₁₄NSi* + H*, by C–H scission", "reacting_bonds": {"where_the_path's_search_began": "at a C bonded to three H and one Si, over one W atom", "bonds_to_break": ["C94–H96"], "pairs_that_the_search_drew_together": ["H96–W82", "C94–W82"]}, "outcome": "One saddle was found on the path. The product has a lower form, which a learned potential found and DFT relaxed, and the way to it wasn't calculated. The reaction energy is that form's.", "values": [{"quantity": "barrier, from the bound molecule to the highest saddle", "eV": {"r²SCAN+rVV10": 0.32, "optB88-vdW": 0.4, "rev-vdW-DF2": 0.3, "RPBE": 0.54}, "agreement": "The slab's 3 methods with dispersion span 0.10 eV, or 31% of r²SCAN+rVV10's value."}, {"quantity": "energy of the highest saddle, from the reactants apart", "eV": {"r²SCAN+rVV10": -0.98, "optB88-vdW": -0.79, "rev-vdW-DF2": -0.84, "RPBE": 1.12}, "agreement": "The slab's 3 methods with dispersion agree on the sign, and span 0.19 eV, or 19% of r²SCAN+rVV10's value. RPBE, without dispersion, has the opposite sign to r²SCAN+rVV10."}, {"quantity": "reaction energy with all the products on the surface, from the reactants apart", "eV": {"r²SCAN+rVV10": -3.1, "optB88-vdW": -2.63, "rev-vdW-DF2": -2.74, "RPBE": -0.73}, "agreement": "The slab's 3 methods with dispersion agree on the sign, and span 0.47 eV, or 15% of r²SCAN+rVV10's value. RPBE, without dispersion, has the same sign as r²SCAN+rVV10."}], "notes": ["In the potential, 2 of the 40 paths that were found reached the product with no saddle."], "states": [{"state": "the path's start", "is": "a minimum", "energy_eV": -1.31, "lengths_Å": {"C94–H96": 1.11, "H96–W82": 2.29, "C94–W82": 3.11}, "bonded_neighbours_Å": {"W82": "C66 2.16, C70 2.16, C67 2.17", "C94": "H95 1.09, H97 1.10, H96 1.11, Si85 1.86", "H96": "C94 1.11"}, "bader_charges_e": {"W82": 0.76, "C94": -0.79, "H96": -0.03, "sum over the atoms from the gas": -0.11}, "work_function_eV": 3.53, "dipole_e_Å": 0.78, "other_bonds_since_the_reactants": "W73–N99 formed"}, {"state": "the saddle", "is": "a saddle", "energy_eV": -0.98, "lengths_Å": {"C94–H96": 1.44, "H96–W82": 1.84, "C94–W82": 2.4}, "imaginary_wavenumber_per_cm": 1022, "bonded_neighbours_Å": {"W82": "H96 1.84, C70 2.19, C66 2.19, C67 2.19, C94 2.40", "C94": "H95 1.10, H97 1.10, Si85 1.85, W82 2.40", "H96": "W82 1.84"}, "bader_charges_e": {"W82": 0.95, "C94": -1.05, "H96": -0.14, "sum over the atoms from the gas": -0.53}, "work_function_eV": 3.69, "dipole_e_Å": 0.71, "other_bonds_since_the_reactants": "W73–N99 and W83–H91 formed"}, {"state": "the path's end", "is": "a minimum", "energy_eV": -1.74, "lengths_Å": {"C94–H96": 2.37, "H96–W82": 2.17, "C94–W82": 2.22}, "bonded_neighbours_Å": {"W82": "C70 2.21, C67 2.21, C94 2.22, C66 2.24", "C94": "H95 1.10, H97 1.10, Si85 1.82, W82 2.22", "H96": "W78 1.91, W81 1.91"}, "bader_charges_e": {"W82": 1.09, "C94": -1.2, "H96": -0.46, "sum over the atoms from the gas": -1.03}, "work_function_eV": 3.86, "dipole_e_Å": 0.62, "other_bonds_since_the_reactants": "W73–N99, W78–H96, W81–H96 and W83–H91 formed"}, {"state": "the settled product", "bonded_neighbours_Å": {"W82": "H95 2.01, C70 2.14, C66 2.14, C67 2.17, C94 2.33", "C94": "H97 1.13, H95 1.16, Si85 1.94, W83 2.26, W82 2.33, W79 2.43", "H96": "W74 1.95, W78 1.96, W81 1.97"}, "bader_charges_e": {"W82": 0.92, "C94": -1.28, "H96": -0.59}, "work_function_eV": 3.36, "dipole_e_Å": 0.86}], "vibrations_at_its_top": {"method": "r²SCAN+rVV10, harmonic, with imaginary wavenumbers written as negative", "moving_atoms": "C5H15NSi", "zero_point_energy_less_the_reactants_eV": -0.12, "wavenumbers_per_cm": [3102, 3085, 3070, 3050, 3048, 3027, 3021, 3014, 3012, 3006, 2970, 2951, 2940, 2651, 1718, 1483, 1478, 1474, 1463, 1451, 1446, 1436, 1422, 1394, 1373, 1352, 1308, 1267, 1220, 1159, 1110, 1092, 1087, 1034, 1016, 904, 847, 815, 798, 730, 718, 686, 663, 651, 600, 489, 471, 383, 379, 361, 342, 333, 310, 276, 258, 226, 221, 188, 171, 158, 147, 127, 84, 65, 58, -1023]}, "positions_Å": {"the saddle": "C66 4.20 1.46 13.11; C67 4.20 4.36 13.12; C70 6.71 2.92 13.12; W73 7.56 4.36 14.55; W82 5.04 2.90 14.53; W83 5.03 5.83 14.49; Si85 5.86 4.21 17.49; C86 5.97 4.00 19.37; H87 6.54 4.78 19.88; H88 4.95 4.04 19.77; H89 6.38 3.03 19.67; C90 4.94 5.83 17.36; H91 4.73 6.46 16.46; H92 5.45 6.56 18.01; H93 3.95 5.65 17.77; C94 4.94 2.70 16.92; H95 5.42 1.84 17.40; H96 4.42 1.84 15.90; H97 3.96 2.81 17.39; C98 8.21 5.54 17.46; N99 7.57 4.32 16.90; C100 8.33 3.17 17.43; H101 7.70 6.44 17.11; H102 9.25 5.58 17.13; H103 8.20 5.52 18.56; H104 7.88 2.23 17.12; H105 8.38 3.21 18.53; H106 9.36 3.20 17.05", "the settled product": "C66 4.19 1.45 13.10; C67 4.20 4.37 13.11; C70 6.73 2.93 13.11; W73 7.55 4.37 14.54; W74 7.54 7.26 14.45; W78 2.50 1.46 14.47; W79 2.52 4.36 14.48; W81 5.05 0.00 14.46; W82 5.06 2.87 14.44; W83 5.05 5.84 14.46; Si85 5.67 5.06 17.34; C86 5.09 4.18 18.91; H87 4.94 3.11 18.78; H88 5.78 4.33 19.74; H89 4.13 4.61 19.20; C90 5.67 6.85 17.87; H91 6.25 7.53 17.24; H92 6.03 6.92 18.90; H93 4.64 7.21 17.84; C94 4.37 4.40 16.06; H95 4.65 3.32 16.36; H96 3.35 -0.01 15.45; H97 3.36 4.46 16.57; C98 8.34 5.29 17.57; N99 7.33 4.40 16.95; C100 7.56 3.06 17.53; H101 8.27 6.30 17.18; H102 9.34 4.91 17.33; H103 8.23 5.31 18.67; H104 6.81 2.35 17.18; H105 7.55 3.09 18.63; H106 8.54 2.70 17.20"}}, {"sort": "scission of its Si–NMe₂ bond", "equation": "SiMe₃(NMe₂) → SiMe₃* + NMe₂*", "outcome": "DFT joined no sound path from the reactants to the product. A proposed top converged to a saddle, which wasn't followed down. The product has a lower form, which a learned potential found and DFT relaxed, and the way to it wasn't calculated. The reaction energy is that form's.", "doubts": ["Some of these results are doubtful; see the notes after them."], "values": [{"quantity": "barrier, from the bound molecule to the highest saddle", "eV": {"r²SCAN+rVV10": 0.58, "optB88-vdW": 0.74, "rev-vdW-DF2": 0.57, "RPBE": 0.94}, "agreement": "The slab's 3 methods with dispersion span 0.17 eV, or 29% of r²SCAN+rVV10's value."}, {"quantity": "energy of the highest saddle, from the reactants apart", "eV": {"r²SCAN+rVV10": -0.72, "optB88-vdW": -0.45, "rev-vdW-DF2": -0.57, "RPBE": 1.52}, "agreement": "The slab's 3 methods with dispersion agree on the sign, and span 0.27 eV, or 38% of r²SCAN+rVV10's value. RPBE, without dispersion, has the opposite sign to r²SCAN+rVV10."}, {"quantity": "reaction energy with all the products on the surface, from the reactants apart", "eV": {"r²SCAN+rVV10": -2.48, "optB88-vdW": -2.0, "rev-vdW-DF2": -2.15, "RPBE": 0.07}, "agreement": "The slab's 3 methods with dispersion agree on the sign, and span 0.48 eV, or 19% of r²SCAN+rVV10's value. RPBE, without dispersion, has the opposite sign to r²SCAN+rVV10."}], "states": [{"state": "the saddle", "lengths_Å": {"Si85–N99": 1.88, "N99–W73": 2.24}, "imaginary_wavenumber_per_cm": 118, "bonded_neighbours_Å": {"W73": "C70 2.18, C61 2.18, C71 2.19, N99 2.24", "Si85": "N99 1.88, C94 1.89, C86 1.92, C90 2.00, W83 2.86, W82 3.15", "N99": "C100 1.47, C98 1.47, Si85 1.88, W73 2.24"}, "bader_charges_e": {"W73": 1.0, "Si85": 2.53, "N99": -1.45}, "work_function_eV": 3.75, "dipole_e_Å": 0.68}, {"state": "the settled product", "bonded_neighbours_Å": {"W78": "C63 2.15, C66 2.17, C64 2.20, N99 2.21", "Si85": "C94 1.89, C90 1.90, C86 1.90, W80 2.66, W75 2.66, W84 2.67", "N99": "C98 1.47, C100 1.48, W78 2.21, W81 2.24"}, "bader_charges_e": {"W78": 0.99, "Si85": 1.81, "N99": -1.2}, "work_function_eV": 3.26, "dipole_e_Å": 0.91}], "notes_on_the_results": {"doubts": ["Its saddle is DFT's version of a proposed path's top, and wasn't joined to the reactants and the product, so a higher one may lie on the way.", "In the surface after the step the molecule comes within 2.7 Å of its periodic image, so the values are those of a crowded layer."]}}, {"sort": "a reaction in which its Si–C bond parts", "equation": "SiMe₃(NMe₂) → SiC₄H₁₂N* + CH₃*", "reacting_bonds": {"where_the_path's_search_began": "as in a pose that reacted while it was relaxed", "bonds_to_break": ["Si85–C86"], "pairs_that_the_search_drew_together": ["Si85–W76", "C86–W84"], "bonds_free_to_break_or_stay": ["C86–H88"]}, "outcome": "One saddle was found on the path. DFT relaxed another start to a lower form of the product than the path's end, and that gives the reaction energy. No way to it was joined.", "values": [{"quantity": "barrier, from the bound molecule to the highest saddle", "eV": {"r²SCAN+rVV10": 0.6, "optB88-vdW": 0.75, "rev-vdW-DF2": 0.58, "RPBE": 0.95}, "agreement": "The slab's 3 methods with dispersion span 0.17 eV, or 28% of r²SCAN+rVV10's value."}, {"quantity": "energy of the highest saddle, from the reactants apart", "eV": {"r²SCAN+rVV10": -0.71, "optB88-vdW": -0.44, "rev-vdW-DF2": -0.56, "RPBE": 1.53}, "agreement": "The slab's 3 methods with dispersion agree on the sign, and span 0.27 eV, or 38% of r²SCAN+rVV10's value. RPBE, without dispersion, has the opposite sign to r²SCAN+rVV10."}, {"quantity": "reaction energy with all the products on the surface, from the reactants apart", "eV": {"r²SCAN+rVV10": -3.56, "optB88-vdW": -2.98, "rev-vdW-DF2": -3.17, "RPBE": -0.98}, "agreement": "The slab's 3 methods with dispersion agree on the sign, and span 0.58 eV, or 16% of r²SCAN+rVV10's value. RPBE, without dispersion, has the same sign as r²SCAN+rVV10."}], "notes": ["Where two minima follow each other on the path, the saddle between them wasn't located. They can differ in conformation or in bonding."], "states": [{"state": "the saddle", "is": "a saddle", "energy_eV": -0.71, "lengths_Å": {"Si85–C86": 2.14, "Si85–W76": 2.73, "C86–W84": 3.62, "C86–H88": 1.15}, "imaginary_wavenumber_per_cm": 167, "bonded_neighbours_Å": {"W76": "C61 2.17, C64 2.18, C72 2.20, C86 2.39, Si85 2.73", "W84": "C69 2.13, C70 2.15, C72 2.16", "Si85": "N99 1.89, C94 1.90, C90 1.93, C86 2.14, W76 2.73, W73 3.08", "C86": "H89 1.09, H87 1.09, H88 1.15, Si85 2.14, W76 2.39", "H88": "C86 1.15"}, "bader_charges_e": {"W76": 0.87, "W84": 0.74, "Si85": 2.28, "C86": -0.64, "H88": -0.08, "sum over the atoms from the gas": -0.63}, "work_function_eV": 3.73, "dipole_e_Å": 0.69, "other_bonds_since_the_reactants": "W73–Si85, W73–H97 and W77–N99 formed"}, {"state": "the products together on the surface", "bonded_neighbours_Å": {"W76": "C61 2.17, C72 2.18, C64 2.19, Si85 2.69", "W84": "C69 2.14, C72 2.15, C70 2.15", "Si85": "N99 1.82, C94 1.90, C90 1.90, W79 2.62, W76 2.69, W77 2.74", "C86": "H89 1.12, H88 1.13, H87 1.13, W74 2.33, W78 2.33, W75 2.33", "H88": "C86 1.13, W74 2.15"}, "bader_charges_e": {"W76": 0.85, "W84": 0.75, "Si85": 1.81, "C86": -0.62, "H88": -0.01}, "work_function_eV": 3.32, "dipole_e_Å": 0.88}]}], "rates": {"about": "Rates are by transition-state theory, from each named method's energies on r²SCAN+rVV10's structures, with a value for each temperature. The spread is the range of the methods' logarithms. rev-vdW-DF2 and optB88-vdW are close kin, so their agreement shows little. Gases are ideal, with their translation, rigid rotation, symmetry number and spin. Calculated vibrations are r²SCAN+rVV10's harmonic ones, of the whole molecule and of the surface's light atoms that it engages. A small imaginary one counts as real, and any under 50 cm⁻¹ is raised to that. Estimated vibrations come from a rule of ours, which turns a gas's rigid motions into soft vibrations and is fitted to calculated ones, so their prefactors are only typical ones. On 919 calculated states, most of them outside that fit, it misses the free energy's thermal part by 12% on average (about 13-fold in a rate at 280 °C), and by far more with bulky ligands, so it's shifted to match a like calculated state where there is one. Every site is taken to cover 0.2 nm², to match the calculated one, to ignore its neighbours and to trap each molecule that strikes it while it's empty. Desorption follows from that by detailed balance. “At once” marks a constant over kT/h, about 10¹³ s⁻¹, where this theory fails and no spread is given. A reaction's rate is how fast an unreacted site is converted for good, if that were its only reaction. A product can fall back until its by-product leaves, or until a further step uses it up, which is assumed to take a second. Only the time that a site spends unreacted is counted, so a rate can exceed that step's. An H atom that splits off an arriving molecule on a metal is assumed not to return. The rate includes the wait for a molecule, so it can't exceed the collisions, and methods that all reach that limit may still differ on the barrier. Tunnelling, other conformers and a weakly bound molecule's free gliding are left out, so the spread isn't the whole error. These are single steps on an ideal face, and not rates of growth.", "celsius": [150, 250, 350, 450], "gas_pressure_Pa": 10, "log10_collisions_with_a_site_per_second": [4.4, 4.3, 4.3, 4.3], "the_whole_molecule": {"vibrations": "calculated", "entropy_of_adsorption_J_per_mol_K_at_250_C_and_1_bar": -213, "desorption": {"log10_prefactor_per_second_at_250_C": 19.2, "arrhenius_activation_energy_eV_at_250_C": {"r²SCAN+rVV10": 1.26, "rev-vdW-DF2": 1.09, "optB88-vdW": 1.14}, "log10_rate_constant_per_second": {"r²SCAN+rVV10": [4.2, 7.1, 9.0, 10.4], "rev-vdW-DF2": [6.2, 8.7, 10.4, 11.6], "optB88-vdW": [5.6, 8.2, 10.0, 11.2], "spread": [2.0, 1.6, 1.4, 1.2]}}, "log10_share_of_sites_taken_if_it_did_not_react": {"r²SCAN+rVV10": [-0.2, -2.8, -4.7, -6.1], "rev-vdW-DF2": [-1.8, -4.4, -6.1, -7.3], "optB88-vdW": [-1.3, -3.9, -5.7, -7.0], "spread": [1.6, 1.6, 1.4, 1.2]}}, "reactions": [{"equation": "SiMe₃(NMe₂) → C₅H₁₄NSi* + H*, by C–H scission", "vibrations": "calculated", "over_its_transition_state_from_the_bound_molecule": {"log10_prefactor_per_second_at_250_C": 11.9, "arrhenius_activation_energy_eV_at_250_C": {"r²SCAN+rVV10": 0.21, "rev-vdW-DF2": 0.18, "optB88-vdW": 0.28}, "log10_rate_constant_per_second": {"r²SCAN+rVV10": [9.4, 9.9, 10.2, 10.4], "rev-vdW-DF2": [9.7, 10.1, 10.4, 10.6], "optB88-vdW": [8.5, 9.1, 9.6, 9.9], "spread": [1.2, 1.0, 0.8, 0.7]}}, "log10_reverse_rate_constant_per_second": {"r²SCAN+rVV10": [-11.5, -6.6, -3.4, -1.0], "rev-vdW-DF2": [-8.9, -4.5, -1.6, 0.5], "optB88-vdW": [-8.2, -4.0, -1.2, 0.9], "spread": [3.3, 2.6, 2.2, 1.9]}, "log10_chance_that_a_colliding_molecule_reacts_before_it_leaves": {"r²SCAN+rVV10": [0.0, 0.0, 0.0, -0.3], "rev-vdW-DF2": [0.0, 0.0, -0.3, -1.0], "optB88-vdW": [0.0, -0.1, -0.5, -1.3], "spread": [0.0, 0.1, 0.5, 1.0]}, "log10_rate_per_site_per_second_if_it_were_the_only_reaction": {"r²SCAN+rVV10": [4.4, 4.3, 4.3, 4.0], "rev-vdW-DF2": [4.4, 4.3, 4.0, 3.3], "optB88-vdW": [4.4, 4.3, 3.7, 2.9], "spread": [0.0, 0.0, 0.6, 1.1]}}, {"equation": "SiMe₃(NMe₂) → SiMe₃* + NMe₂*", "vibrations": "calculated and estimated", "over_its_transition_state_from_the_bound_molecule": {"log10_prefactor_per_second_at_250_C": 10.6, "log10_rate_constant_per_second": {"r²SCAN+rVV10": [4.3, 5.5, 6.3, 6.9], "rev-vdW-DF2": [4.4, 5.6, 6.4, 7.0], "optB88-vdW": [2.5, 4.1, 5.1, 5.9], "spread": [1.9, 1.5, 1.3, 1.1]}}, "log10_rate_per_site_per_second_if_it_were_the_only_reaction": {"r²SCAN+rVV10": [3.9, 2.8, 1.6, 0.4], "rev-vdW-DF2": [2.6, 1.3, 0.2, -1.7], "optB88-vdW": [1.3, 0.2, -0.8, -2.7], "spread": [2.6, 2.6, 2.4, 3.1]}}, {"equation": "SiMe₃(NMe₂) → SiC₄H₁₂N* + CH₃*", "vibrations": "calculated", "over_its_transition_state_from_the_bound_molecule": {"log10_prefactor_per_second_at_250_C": 10.8, "log10_rate_constant_per_second": {"r²SCAN+rVV10": [4.3, 5.6, 6.4, 7.0], "rev-vdW-DF2": [4.5, 5.7, 6.5, 7.1], "optB88-vdW": [2.5, 4.1, 5.2, 6.0], "spread": [2.0, 1.6, 1.3, 1.1]}}, "log10_rate_per_site_per_second_if_it_were_the_only_reaction": {"r²SCAN+rVV10": [3.9, 2.8, 1.7, 0.9], "rev-vdW-DF2": [2.7, 1.4, 0.5, -0.2], "optB88-vdW": [1.3, 0.2, -0.5, -1.0], "spread": [2.6, 2.6, 2.2, 1.9]}}]}, "notes_on_the_results": {"doubts": ["The search for poses also met a reacted state (SiMe₃(NMe₂) → SiC₄H₁₂N* + CH₂* + H*) at about -3.8 eV in r²SCAN+rVV10, below the bound molecule and every product on the surface that is given. No path to it is given, so the molecule may be held more firmly than these values and rates suggest."]}, "run_times": ["placing of the adsorbate's starts, by geometry alone: 4 s on 4 vCPUs (AMD EPYC).", "relaxations with a learned potential, and not DFT, 2 runs (106 atoms): 3 to 41 s each on one shared H100.", "anneals by molecular dynamics, and relaxations with a learned potential, and not DFT, 4 runs (106 atoms): 41 to 69 s each on one shared H100.", "search for poses with the learned potential PET-MAD-S 1.6.0 and D3 (106 atoms): 1,366 s on 16 vCPUs (AMD EPYC).", "r²SCAN+rVV10 relaxation, with the learned potential PET-MAD choosing the steps, 12 runs (84 to 106 atoms): 106 to 1,079 s each on 16 vCPUs (AMD EPYC, Intel Xeon).", "r²SCAN+rVV10 single point, with a search for lower electronic states, 16 runs (84 to 106 atoms): 454 to 3,456 s each on 16 vCPUs (AMD EPYC, Intel Xeon).", "r²SCAN+rVV10 relaxation of a molecule in the DFT code, with the learned potential PET-MAD choosing the steps (22 atoms): 38 s on 8 vCPUs (AMD EPYC).", "r²SCAN+rVV10 single point of a molecule in the DFT code, with a search for lower electronic states (22 atoms): 36 s on 8 vCPUs (AMD EPYC).", "search for the step's paths with the learned potential PET-MAD and D3(BJ), 2 runs (106 atoms): 3,725 to 3,805 s each on 16 vCPUs (AMD EPYC).", "r²SCAN+rVV10 search for saddles and their ends in the DFT code, with the learned potential PET-MAD choosing the steps, 3 runs (106 atoms): 2,328 to 13,214 s each on 32 vCPUs (AMD EPYC, Intel Xeon).", "rev-vdW-DF2 single point, with a search for lower electronic states, 8 runs (84 to 106 atoms): 221 to 893 s each on 16 vCPUs (AMD EPYC, Intel Xeon).", "optB88-vdW single point, with a search for lower electronic states, 8 runs (84 to 106 atoms): 238 to 741 s each on 16 vCPUs (AMD EPYC, Intel Xeon).", "RPBE single point, with a search for lower electronic states, 8 runs (84 to 106 atoms): 278 to 829 s each on 16 vCPUs (AMD EPYC, Intel Xeon).", "rev-vdW-DF2 single point of a molecule in the DFT code, with a search for lower electronic states (22 atoms): 27 s on 8 vCPUs (AMD EPYC).", "optB88-vdW single point of a molecule in the DFT code, with a search for lower electronic states (22 atoms): 24 s on 8 vCPUs (AMD EPYC).", "RPBE single point of a molecule in the DFT code, with a search for lower electronic states (22 atoms): 15 s on 8 vCPUs (AMD EPYC).", "rev-vdW-DF2 single points on 3 structures in the DFT code, with a search for lower electronic states, 2 runs (106 atoms): 680 to 1,494 s each on 16 vCPUs (AMD EPYC, Intel Xeon).", "optB88-vdW single points on 3 structures in the DFT code, with a search for lower electronic states, 2 runs (106 atoms): 705 to 1,347 s each on 16 vCPUs (AMD EPYC, Intel Xeon).", "RPBE single points on 3 structures in the DFT code, with a search for lower electronic states, 2 runs (106 atoms): 699 to 771 s each on 16 vCPUs (AMD EPYC).", "search for the lowest product with the learned potential PET-MAD and D3(BJ) (106 atoms): 386 s on 16 vCPUs (AMD EPYC).", "r²SCAN+rVV10 search near a path's top in the DFT code, with the learned potential PET-MAD choosing the steps, 2 runs (106 atoms): 409 to 733 s each on 16 vCPUs (AMD EPYC).", "r²SCAN+rVV10 force constants by finite differences in the DFT code, 12 runs (106 atoms): 2,431 to 8,024 s each on 16 vCPUs (AMD EPYC, Intel Xeon).", "r²SCAN+rVV10 force constants by finite differences in the DFT code (22 atoms): 1,002 s on 8 vCPUs (AMD EPYC)."]}